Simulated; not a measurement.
{"formula": "RhIn4", "space_group": "P4/mmm", "property": "electric field gradients and quadrupole couplings", "method": {"name": "r²SCAN", "program": "dft", "known_error": "In our tests on 74 crystals, 83 quadrupole couplings of various elements lay typically 10% from the measured ones, and within 25% four times in five, though small ones can be far off."}, "notes": ["The gradients are for atoms at rest. Vzz is the tensor's principal value of largest size. A coupling is the size of eQVzz/h, for the isotope's tabulated quadrupole moment Q (Stone, IAEA, INDC(NDS)-0833, 2021).", "Spin–orbit coupling is left out, which can move the gradients at and beside In. In our tests it moved some heavy elements' by next to nothing, and Bi's in Bi₂Se₃ by over half."], "caution": "Some of these results are doubtful; see the notes after them.", "values": {"sites": {"Rh": {"Vzz_1e21_V_per_m2": null}, "In": {"Vzz_1e21_V_per_m2": 17.5, "asymmetry": 0.25, "Vzz_axis": "at right angles to c", "isotope": "115In", "quadrupole_coupling_size_MHz": 326, "highest_NQR_line_MHz": 54.0}}}, "structure": {"cell": {"a": 4.507, "c": 5.967}, "sites": [["Rh", "1a", 0, 0, 0], ["In", "4i", 0, 0.5, 0.2581]], "relaxed_in": "r²SCAN", "starting_structure": "a calculated one from the Alexandria database"}, "ground_state": {"method": "r²SCAN", "program": "dft", "energy_above_hull_meV_per_atom": 64, "magnetic_order": "none"}, "notes_on_the_results": {"notes": ["In 10²¹ V/m², Vzz comes out as +0.29 (asymmetry 0.00) at Rh. That isn't given as a value, since it changes much with the k-points.", "By Löwdin's projections, In's p orbital along the axis of Vzz holds 0.51 electrons, and the two across it 0.67 each on average. These counts move charge from anions to cations, so they compare only between sites with like neighbours, and to about 0.03 electron. In our tests an imbalance of under 0.2 electron followed the gradient poorly.", "The remaining notes are on the crystal's structure and ground state.", "The crystal's relaxation began in space group P4/nbm with 10 atoms in the primitive cell, and ended within 0.03 Å of the higher symmetry of space group P4/mmm."]}, "run_times": {"this_property": ["r²SCAN single point with electric field gradients, 2 runs (5 atoms): 26 s (1,536 k-points) and 42 s (3,240 k-points) on 4 vCPUs (Intel Xeon).", "r²SCAN single point (5 atoms, 720 k-points): 20 s on 4 vCPUs (Intel Xeon).", "Together these used 5.9 vCPU-minutes."]}}